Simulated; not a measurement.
{"formula": "C12H10BrCuN6", "space_group": "P-1", "property": "effective masses", "method": {"name": "r²SCAN+rVV10 without spin–orbit coupling or phonons, as the bare bands' conductivity masses, averaged over each edge's carriers at 300 K", "program": "The DFT code and BoltzTraP2 26.3.1"}, "notes": ["A carrier's mass is the harmonic mean over directions.", "The distance to the next band is the least at one k-point, among the states within 0.1 eV of the edge.", "A density-of-states mass gives the effective density of states at 300 K, and can lie under the conductivity mass where a band isn't parabolic.", "Values are capped at 50 mₑ. A heavier mass is only rough, and the interpolation's noise can make it far too light.", "Coordinates of k are in the reciprocal axes of the conventional cell.", "The remaining notes are on the crystal's structure and ground state.", "r²SCAN binds monovalent Cu in halides too weakly against divalent Cu and the metal, by 0.3 to 0.5 eV for each Cu atom in our tests against measurement. So it makes the real CuCl, CuBr and CuI unstable, and halides with less Cu too stable.", "r²SCAN+rVV10 puts Cu's and Ag's filled d levels too high, so such a compound's gap is typically 0.6 to 1.1 eV too narrow, and can close."], "caution": "Some of these results are doubtful; see the notes after them.", "structure": {"cell": {"a": 7.326, "b": 9.185, "c": 9.574, "alpha": 97.81, "beta": 105.17, "gamma": 90.77}, "sites": [["Cu", "2i", 0.1399, 0.327, 0.3088], ["C", "2i", 0.1115, 0.6227, 0.2245], ["C", "2i", 0.1257, 0.775, 0.2445], ["C", "2i", 0.1556, 0.8513, 0.3846], ["C", "2i", 0.1554, 0.6173, 0.47], ["C", "2i", 0.1694, 0.7698, 0.4995], ["C", "2i", 0.1864, 0.842, 0.6475], ["C", "2i", 0.2526, 0.1655, 0.0631], ["C", "2i", 0.266, 0.0039, 0.8451], ["C", "2i", 0.3456, 0.1309, 0.9536], ["C", "2i", 0.4439, 0.6602, 0.9329], ["C", "2i", 0.454, 0.3676, 0.1702], ["C", "2i", 0.4991, 0.7782, 0.0447], ["N", "2i", 0.0701, 0.8206, 0.729], ["N", "2i", 0.1181, 0.9234, 0.8512], ["N", "2i", 0.1272, 0.5432, 0.335], ["N", "2i", 0.3153, 0.9536, 0.7196], ["N", "2i", 0.3022, 0.2818, 0.1675], ["N", "2i", 0.4833, 0.9901, 0.6864], ["H", "2i", 0.0885, 0.5597, 0.1163], ["H", "2i", 0.112, 0.8332, 0.1514], ["H", "2i", 0.1652, 0.9709, 0.4043], ["H", "2i", 0.1316, 0.098, 0.0655], ["H", "2i", 0.1707, 0.5514, 0.5578], ["H", "2i", 0.3223, 0.5882, 0.9256], ["H", "2i", 0.4239, 0.7997, 0.1279], ["H", "2i", 0.4578, 0.0756, 0.6258], ["H", "2i", 0.4802, 0.1007, 0.3732], ["H", "2i", 0.4918, 0.4608, 0.2572], ["Br", "2i", 0.3475, 0.2883, 0.5524]], "relaxed_in": "r²SCAN+rVV10", "starting_structure": "a measured one from the Crystallography Open Database"}, "values": {"electron_mass_mₑ": 2.2, "electron_masses_by_direction_mₑ": {"at 14° from [011]": 1.1, "at 7° from [11−1]": 3.9, "at 24° from [101]": 6.1}, "electron_density_of_states_mass_mₑ": 2.7, "effective_density_of_conduction_states_at_300_K_per_cm3": 1.1e+20, "conduction_bottom_at": "zone-boundary point k = (0.5, −0.5, 0)", "distance_to_the_next_conduction_band_eV": 0.17, "hole_mass_mₑ": "over 50", "hole_masses_by_direction_mₑ": {"at 14° from [011]": 34, "at 19° from [11−1]": "over 50", "at 21° from [1−11]": "over 50"}, "hole_density_of_states_mass_mₑ": 16, "effective_density_of_valence_states_at_300_K_per_cm3": 1.6e+21, "valence_top_at": "zone-boundary point k = (0.5, 0.5, −0.5)", "distance_to_the_next_valence_band_eV": 0.1}, "ground_state": {"method": "r²SCAN+rVV10", "program": "dft", "energy_above_hull_meV_per_atom": 255, "magnetic_order": "none"}, "notes_on_the_results": {"notes": ["Holes, whose edge lies at the zone-boundary point k = (0.5, 0.5, −0.5): 34.4 mₑ at 14° from [011], 110 at 19° from [11−1] and 240 at 21° from [1−11], with a harmonic mean of 70. Their density-of-states mass, with all bands and valleys, is 16.0 mₑ. At the edge's own wavevector, the next band lies 0.17 eV lower. Among the states within 0.1 eV of the edge, that vertical distance falls to about 0.10 eV.", "The gap of these bands, 1.30 eV, is well under HSE06's with spin–orbit coupling, 2.43, so their edges may be other states than the real ones, or have other shapes.", "The remaining notes are on the crystal's structure and ground state.", "Its volume ends 7% smaller than in the measured structure from which it began. The calculation leaves out thermal and zero-point expansion."], "on_the_method": {"known_error": "We have no test on bands as narrow as its holes', whose masses depend strongly on the functional, and whose real carriers often hop as small polarons."}}, "run_times": {"this_property": ["r²SCAN+rVV10 single point with band energies, 5 runs (60 atoms, 18 k-points): from 34 s (bands at 50 k-points) to 72 s (bands at 320 k-points) on 16 vCPUs, summing to 4.2 min.", "BoltzTraP2, band interpolation and Boltzmann transport (60 atoms, 9 bands, 570 irreducible k-points): 6 s on 4 vCPUs (AMD EPYC).", "Together these used 68 vCPU-minutes."]}}